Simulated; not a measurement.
{"formula": "Y5Ni2Si", "space_group": "I4/mcm", "property": "optical response and colour of a metal", "method": {"name": "r²SCAN", "program": "dft", "known_error": "In our tests on 21 metals, its reflectance near 633 nm missed the measured one by 4 percentage points in the median, but by 19 to 28 in copper, TiN and AuAl₂, and in an earlier test by 38 in VN."}, "notes": ["The spectrum is that of independent particles, without local fields or spin–orbit coupling. The free electrons' damping isn't calculated, but taken as 0.1 eV. The transitions between bands are smeared by 0.1 eV, and their lifetimes, which would smooth peaks and dips, are left out.", "A reflectance is a flat surface's at normal incidence, and the colour is that of its mirror reflection in daylight. They and ε are means over polarisations. The film is free-standing and has that mean ε, and the sunlight is AM1.5G. The sphere is far smaller than the wavelength, and a value for a range is a mean over photon energy.", "The lowest plasmon is taken as the first energy at which ε₁ rises through zero with an ε₂ under 2, or under 5 if that zero is sharp. The strongest peak of energy loss can lie far higher. Over 8 eV ε₁ often grazes zero, so the plasmon can be many eV wide, and another zero could have counted. Its energy hasn't been tested against measurement."], "values": {"unscreened_plasma_energy_of_free_electrons_eV": 2.05, "least_unscreened_plasma_energy_over_polarisations_eV": 1.99, "polarisation_of_plasmon_and_onset": "none, as they are those of the mean ε", "lowest_plasmon_eV": 13.51, "interband_onset_eV": null, "reflectance_percent": {"450 nm": 47, "550 nm": 54, "633 nm": 56, "650 nm": 56}, "permittivity_at_633_nm": {"ε1": -3.3, "ε2": 18}, "interband_ε2": {"0.5 eV": 69, "0.75 eV": 45, "1 eV": 36, "1.25 eV": 28, "1.5 eV": 22, "2 eV": 17, "3 eV": 11, "5 eV": 6.3}, "plasmonic_quality_−ε1/ε2_at_633_nm": 0.19, "colour_CIELAB": {"L*": 78, "a*": 1, "b*": 6, "C*": 6}, "sunlight_absorbed_by_an_opaque_piece_percent": 43, "daylight_through_a_10_nm_film_percent": 30, "width_of_hyperbolic_range_eV": 0.0, "absorption_of_a_small_sphere_in_water_um2_per_um3": {"400 to 700 nm": 19, "700 to 1350 nm": 5.7}, "mean_interband_ε2_from_800_to_2500_nm": 38}, "structure": {"cell": {"a": 7.54, "c": 12.993}, "sites": [["Y", "4c", 0, 0, 0], ["Y", "16l", 0.1625, 0.6625, 0.1417], ["Ni", "8h", 0.375, 0.875, 0], ["Si", "4a", 0, 0, 0.25]], "relaxed_in": "r²SCAN", "starting_structure": "a calculated one from the Alexandria database"}, "ground_state": {"method": "r²SCAN", "program": "dft", "energy_above_hull_meV_per_atom": 40, "magnetic_order": "none"}, "notes_on_the_results": {"notes": ["The free electrons' plasma energy is 2.05 eV (2.0 across c and 2.2 along c). With the transitions between bands, the lowest plasmon lies at 13.51 eV, where the mean ε₁ rises through zero and ε₂, with the free electrons' part, is 0.36.", "The mean ε₂ of the transitions between bands is already over 1 at 0.3 eV, the lowest energy that is looked at, so no onset is given. A clear window, in which it stays under 1 just above the plasmon, is looked for only where the plasmon lies under 5 eV.", "The absorption of a small sphere of it in water has no strong, clear peak between 0.5 and 5 eV, but rises to 73 μm² per μm³ by 5 eV. The sphere's plasmon needs ε₁ near −3.5 and a small ε₂.", "From 1.19 eV to 1.78 eV, ε₁ is negative for one polarisation and positive for another, and that is the widest of several such stretches. But to count as hyperbolic it has to be larger in size than ε₂ in both, and no such range is 0.05 eV wide. Within that stretch it comes nearest at 1.44 eV, where ε is −7.6 + 24i across c and 3.6 + 23i along c."]}, "run_times": {"this_property": ["r²SCAN single point with independent-particle optics (16 atoms, 200 k-points, 100-point k-mesh for the optics, 270 bands, k·p interpolation between the k-points): 2.9 min on 4 vCPUs (AMD EPYC)."]}}